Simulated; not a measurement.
{"formula": "FeGe2F6", "space_group": "C2/c", "property": "electric field gradients and quadrupole couplings", "method": {"name": "r²SCAN+U+rVV10 (U = 2.5 eV on Fe)", "program": "dft", "known_error": "In our tests on 74 crystals, none a known magnet or with a U, 83 quadrupole couplings lay typically 10% from the measured ones, but small ones can be far off, and in four salts with nearly degenerate d orbitals Fe's Mössbauer splittings were mostly 1.6 to 3 times too large."}, "notes": ["The gradients are for atoms at rest. Vzz is the tensor's principal value of largest size. A coupling is the size of eQVzz/h, for the isotope's tabulated quadrupole moment Q (Stone, IAEA, INDC(NDS)-0833, 2021). A site's number counts its element's sites in the structure's order.", "The gradients are those of the magnetic state, whose order, uneven filling of the orbitals or slight distortion can give a site a gradient or an asymmetry that the structure's symmetry forbids. Where it makes a site's atoms differ, the largest is given. An NQR line leaves out the hyperfine field of that order, which would split it.", "The remaining notes are on the crystal's structure and ground state.", "In our tests on five chlorides and bromides, the gap in r²SCAN with a U was up to 1.5 eV too narrow. We have tested no fluoride, whose gap may be several eV too narrow.", "r²SCAN+U+rVV10 can choose the wrong magnetic order, or give one to a crystal that really has none."], "caution": "The crystal's structure or ground state is in some doubt; see the notes after the results.", "values": {"sites": {"Fe": {"Vzz_1e21_V_per_m2": 18.4, "asymmetry": 0.63}, "Ge": {"Vzz_1e21_V_per_m2": -12.2, "asymmetry": 0.5, "Vzz_axis": "at 49° to its shortest bond (to F)", "isotope": "73Ge", "quadrupole_coupling_size_MHz": 57.8, "highest_NQR_line_MHz": 9.44}, "F1": {"Vzz_1e21_V_per_m2": 9.27, "asymmetry": 0.63}, "F2": {"Vzz_1e21_V_per_m2": -5.95, "asymmetry": 0.41}, "F3": {"Vzz_1e21_V_per_m2": 15.9, "asymmetry": 0.03}}}, "structure": {"cell": {"a": 12.156, "b": 8.614, "c": 5.333, "beta": 112.99}, "sites": [["Fe", "4e", 0, 0.1119, 0.25], ["Ge", "8f", 0.213, 0.3449, 0.1996], ["F", "8f", 0.0495, 0.2941, 0.0663], ["F", "8f", 0.1105, 0.0288, 0.632], ["F", "8f", 0.1732, 0.497, 0.4278]], "relaxed_in": "r²SCAN+U+rVV10 (U = 2.5 eV on Fe)", "starting_structure": "a calculated one from the Alexandria database"}, "ground_state": {"method": "r²SCAN+U+rVV10", "program": "dft", "energy_above_hull_meV_per_atom": 155, "magnetic_order": "antiferromagnetic"}, "notes_on_the_results": {"notes": ["By Löwdin's projections, Ge's p orbital along the axis of Vzz holds 0.55 electrons, and the two across it 0.40 each on average. These counts move charge from anions to cations, so they compare only between sites with like neighbours, and to about 0.03 electron. In our tests an imbalance of under 0.2 electron followed the gradient poorly.", "The remaining notes are on the crystal's structure and ground state.", "The crystal's relaxation moved far from the starting structure.", "The electrons with a U may settle in several states, and this is the lowest that a search found in this cell."]}, "run_times": {"this_property": ["r²SCAN+U+rVV10 single point with electric field gradients (18 atoms, 144 k-points, spin-polarised): 85 s on 16 vCPUs (AMD EPYC).", "r²SCAN+U+rVV10 single point (18 atoms, 144 k-points, spin-polarised): 84 s on 16 vCPUs (AMD EPYC).", "Together these used 45 vCPU-minutes."]}}